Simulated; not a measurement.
{"formula": "SnO2", "space_group": "P4_2/mnm", "property": "a dopant's or impurity's charge states, levels and formation energy", "of": {"defect": "Sr on Sn's site"}, "series": ["Guests on Sn's site in SnO2 (P4_2/mnm)", "Sr on Sn's site in different crystals"], "results": {"r²SCAN": {"method": {"name": "r²SCAN supercell at one k-point, searched from several starting structures in PBEsol, corrected for its size, and set against HSE06's band edges, with the energies of the states that are stable or nearly so from a larger supercell of 144 atoms", "program": "VASP 6.6.1 for the supercells and the alignment of the band edges, and our DFT code for the host's permittivities, gap in HSE06 and competing phases, with our own scripts for the search, the relaxations and the size correction", "known_error": "As it's run here, against 16 measured levels of s and p elements on a site (12 in Si or Ge), this method was 0.09 eV off on average, or 7% of the gap (34% at worst), where guessing mid-gap is 31% off. That passed our mark. It gave no value for 2 more. The tests of the method as it's run here weren't blind: the calculation, and our rules for which values count, were refined after results on those cases had been seen, though nothing was fitted to them. Localised holes have come out as much as 0.8 eV too deep, which for Zn in Ga₂O₃ was 108% of the measured depth. Formation energies were checked only for 8 interstitial 3d metals in Si, and were 0.43 eV (16%) from measured ones on average, and mostly too low.", "formation_energies": "They are VASP's, all lowered by 0.01 eV, which is our DFT code's difference from it on single points at a charge of −2, each with its own elements. That is because VASP's PAW files here are lighter."}, "values": {"host_band_gap_in_HSE06_eV": 2.85, "stable_charges": [0, -1, -2], "further_charges_may_be_stable": true, "transition_levels": [{"charges": "0/-1", "above_valence_band_eV": null, "below_conduction_band_eV": null}, {"charges": "-1/-2", "rests_on": "the carrier's orbital in the distorted cell without it, which avoids self-interaction", "above_valence_band_eV": 1.54, "below_conduction_band_eV": 1.31, "kind": "hole localised at the defect"}], "formation_energy_with_fermi_level_at_valence_band_top_eV": {"0": 6.47, "-1": 6.95, "-2": 8.49}, "formation_energy_with_fermi_level_in_mid_gap_eV": 5.52, "growth_for_these_energies": {"favours_the_defect": "most", "chemical_potentials_from_elements_at_0_K_eV": {"Sr": -5.67, "Sn": -3.41}, "in_equilibrium_with": ["O₂ gas at 1000 K and 1 bar", "solid SrSnO₃ from the Materials Project"]}, "unpaired_electrons": {"0": 0, "-1": 1, "-2": 0}, "capture_of_a_carrier": {"charge_before": -1, "captures": "electron", "zero_phonon_line_eV": 1.31, "relaxation_energy_eV": 1.05, "mean_phonon_energy_meV": 51, "huang_rhys_factor": 20.6, "classical_barrier_to_nonradiative_capture_eV": 0.02, "emission_peak_if_radiative_eV": null, "emission_width_at_300_K_eV": null}}, "bader_charges": {"method": "Bader's partition of r²SCAN's density in our DFT code, on VASP's structures and spins, in units of e. They are usually much smaller than formal charges.", "by_the_cell's_charge": {"0": {"guest": 1.61, "atom_that_it_replaces": 2.63, "nearest_neighbours": [{"element": "O", "count": 6, "mean_charge": -1.21, "in_the_perfect_crystal": -1.31}]}, "−2": {"guest": 1.6, "atom_that_it_replaces": 2.63, "nearest_neighbours": [{"element": "O", "count": 6, "mean_charge": -1.34, "in_the_perfect_crystal": -1.31}]}}}, "second_code": {"method": "Our DFT code repeated the stable states in r²SCAN as single points on VASP's structures and spins, with its own PAW files and its own energies of the elements. It then searched each for a lower electronic state, with the spin free and the atoms held. The structures, the band edges, any change in a larger supercell and any hydrogen-like estimate are taken from the first calculation, so those aren't checked. For a localised carrier only the closed shell at its structure was repeated, since its energy is taken from that.", "levels_above_valence_band": {"(−1/−2)": {"VASP_eV": 1.54, "dft_eV": 1.5, "difference_as_percent_of_the_gap": -1.5}}, "formation_energy_from_the_elements_in_mid_gap": {"VASP_eV": 3.28, "dft_eV": 3.27, "difference_as_percent": -0.3}, "search_by_charge": {"0": "It found no state more than 0.05 eV lower.", "−2": "It found no state more than 0.05 eV lower."}}}, "HSE06": {"method": {"name": "HSE06 supercell at one k-point, with the atoms relaxed from where r²SCAN left them after a search in PBEsol, and corrected for its size, with r²SCAN's changes of energy in a larger supercell of 144 atoms", "program": "Our DFT code, after the semilocal runs in VASP 6.6.1, with our own scripts for the search, the relaxations and the size correction", "known_error": "As it's run here, against 18 measured levels of s and p elements on a site (13 in Si or Ge), this method was 0.08 eV off on average, or 9% of the gap (36% at worst), and mostly too high, where guessing mid-gap is 32% off. That passed our mark. The tests of the method as it's run here weren't blind: the calculation, and our rules for which values count, were refined after results on those cases had been seen, though nothing was fitted to them. It usually binds a localised hole less deeply than the study in r²SCAN does."}, "values": {"host_band_gap_eV": 2.86, "stable_charges": [2, 1, 0, -1, -2], "transition_levels": [{"charges": "+2/+1", "above_valence_band_eV": 0.28, "below_conduction_band_eV": 2.58}, {"charges": "+1/0", "above_valence_band_eV": 0.8, "below_conduction_band_eV": 2.06}, {"charges": "0/-1", "above_valence_band_eV": 0.83, "below_conduction_band_eV": 2.03}, {"charges": "-1/-2", "above_valence_band_eV": 1.13, "below_conduction_band_eV": 1.73}], "capture_of_a_carrier": {"charge_before": -1, "captures": "electron", "zero_phonon_line_eV": 1.73, "relaxation_energy_eV": 1.32, "mean_phonon_energy_meV": 48, "huang_rhys_factor": 27.3, "classical_barrier_to_nonradiative_capture_eV": 0.03, "emission_peak_if_radiative_eV": null, "emission_width_at_300_K_eV": null}}}, "DD-RSH-CAM": {"method": {"name": "DD-RSH-CAM supercell at one k-point, with the atoms relaxed from where r²SCAN left them after a search in PBEsol, and from its own state with a further hole, and corrected for its size, with r²SCAN's changes of energy in a larger supercell of 144 atoms", "program": "Our DFT code, after the semilocal runs in VASP 6.6.1, with our own scripts for the search, the relaxations and the size correction", "known_error": "As it's run here, against 16 measured levels of s and p elements on a site (13 in Si or Ge), this method was 0.10 eV off on average, or 10% of the gap (42% at worst), and mostly too high, where guessing mid-gap is 31% off. That passed our mark. It gave no value for 2 more. The tests of the method as it's run here weren't blind: the calculation, and our rules for which values count, were refined after results on those cases had been seen, though nothing was fitted to them. Localised holes have come out over 1 eV too deep, which for Li in MgO is over 150% of the measured depth."}, "values": {"host_band_gap_eV": 4.14, "stable_charges": [2, 1, 0, -1, -2], "further_charges_may_be_stable": true, "transition_levels": [{"charges": "+2/+1", "above_valence_band_eV": 1.1, "below_conduction_band_eV": 3.05}, {"charges": "+1/0", "above_valence_band_eV": 1.44, "below_conduction_band_eV": 2.7}, {"charges": "0/-1", "above_valence_band_eV": 2.01, "below_conduction_band_eV": 2.13}, {"charges": "-1/-2", "above_valence_band_eV": 2.41, "below_conduction_band_eV": 1.73}], "capture_of_a_carrier": {"charge_before": 0, "captures": "electron", "zero_phonon_line_eV": 2.13, "relaxation_energy_eV": 1.33, "mean_phonon_energy_meV": 49, "huang_rhys_factor": 27.2, "classical_barrier_to_nonradiative_capture_eV": 0.12, "emission_peak_if_radiative_eV": 0.8, "emission_width_at_300_K_eV": 0.7}}}}, "agreement": "The functionals r²SCAN, HSE06 and DD-RSH-CAM agree that this defect can turn negative (an acceptor level), but not on whether it can also turn positive (a donor level): in r²SCAN it is stable at a charge of 0, −1 and −2; in HSE06 and DD-RSH-CAM at +2, +1, 0, −1 and −2. A level counts here however deep it is, and needn't dope the crystal. In r²SCAN a state at a disputed charge isn't counted, so that difference may not be real. Further charges may be stable in r²SCAN and DD-RSH-CAM. Of the levels that can be compared, (0/−1) differs most: HSE06 and DD-RSH-CAM put it 29% and 49% of the way up their gaps, and differ by 20% of the gap. Levels that aren't settled in r²SCAN are left out of this comparison, and may differ more. These results aren't independent: the hybrids start from r²SCAN's structures and spins, from each other's, or from their own with a further hole, and try no other charge, and r²SCAN takes HSE06's band edges. At a charge of 0 their spins differ, with a net moment of 0 μB in r²SCAN, 0 μB in HSE06 and 2 μB in DD-RSH-CAM.", "formation_energy_from_the_elements_in_mid_gap": {"about": "The guest comes from its element at 0 K, and any atom that it replaces returns to its own, so no compound limits their chemical potentials. The Fermi level is in the middle of HSE06's gap, and each method has its own lowest charge there. The elements have r²SCAN's structures and magnetic orders in each method, but for weak moments and moves worth under 0.05 eV, and any change that r²SCAN found in a larger supercell is added in each, unless the notes on HSE06 say otherwise. Unless it's noted otherwise, the r²SCAN and rev-vdW-DF2 values are VASP's, shifted by our DFT code's difference from it on single points in r²SCAN. The HSE06 value comes from the same code and supercells as its levels, with no dispersion forces. The rev-vdW-DF2 value comes from single points in VASP on r²SCAN's structures and spins, at each charge within 0.5 eV of the lowest in r²SCAN. HSE06's and rev-vdW-DF2's formation energies haven't been checked against measurements. The charge in mid-gap is −1 in r²SCAN, −2 in HSE06.", "r²SCAN": {"program": "VASP, shifted towards our DFT code", "charge": -1, "energy_eV": 3.27}, "HSE06": {"program": "our DFT code", "charge": -2, "energy_eV": 3.08, "by_charge_with_fermi_level_at_valence_band_top_eV": {"+2": 2.9, "+1": 3.18, "0": 3.98, "−1": 4.81, "−2": 5.94}}, "rev-vdW-DF2": {"no_value": "In r²SCAN the state in mid-gap has a localised carrier that this functional isn't expected to hold, so it wasn't run."}, "agreement": {"on_the_sign": "they agree", "spread_eV": 0.19, "spread_as_percent_of_the_mean_size": 6}}, "explaining_quantities": {"about": "These are for the first supercell, and the charges that came out stable, except those whose energy is only an estimate. Each functional relaxes from the last one's structure, and stops once it's predicted to gain under 8 meV more (16 in r²SCAN, after its first step), so distances may be a few hundredths of an Å off its own minimum, or still the last one's. One k-point can split bonds that should be equal, by as much as 6% for a soft centre in a narrow gap, and so a splitting of that size doesn't show a real distortion. A guest's move off its site may be false too. Orbitals are Kohn–Sham ones at the supercell's one k-point, which misses the band edges, and count from that functional's own valence-band top with no correction for the cell's charge, so they aren't transition levels. The nearest atoms needn't all be bonded.", "host_band_edges_on_r²SCAN's_structure_with_the_mean_potentials_aligned": {"r²SCAN": {"valence_band_top_eV": 0.0, "conduction_band_bottom_eV": 1.8}, "HSE06": {"valence_band_top_eV": -0.92, "conduction_band_bottom_eV": 1.93}}, "host_static_permittivity_in_r²SCAN_principal_values": [9.6, 12.0, 12.0], "r²SCAN": {"moments_and_shares": "within VASP's atomic spheres", "nearest_atoms_of_the_replaced_atom_Å": {"O": [2.06, 2.06, 2.07, 2.07, 2.07, 2.07]}, "by_charge": {"0": {"nearest_atoms_Å": {"O": [2.28, 2.3, 2.31, 2.38, 2.5, 2.56]}, "guest_off_its_site_Å": 0.52, "largest_move_of_a_host_atom_Å": 1.04, "the_cell's_moment_μB": 0, "highest_filled_orbital": {"eV": 0.23, "percent_on_the_guest": 0}, "lowest_empty_orbital": {"eV": 2.66, "percent_on_the_guest": 3}}, "-1": {"nearest_atoms_Å": {"O": [2.26, 2.26, 2.28, 2.3, 2.34, 2.46]}, "guest_off_its_site_Å": 0.09, "largest_move_of_a_host_atom_Å": 0.34, "percent_of_the_trapped_carrier_on_the_guest": 1}, "-2": {"nearest_atoms_Å": {"O": [2.26, 2.27, 2.33, 2.34, 2.34, 2.34]}, "guest_off_its_site_Å": 0.01, "largest_move_of_a_host_atom_Å": 0.28, "the_cell's_moment_μB": 0, "highest_filled_orbital": {"eV": 0.12, "percent_on_the_guest": 0}, "lowest_empty_orbital": {"eV": 3.04, "percent_on_the_guest": 0}}}}, "HSE06": {"moments_and_shares": "Hirshfeld's and Voronoi's, in our DFT code", "nearest_atoms_of_the_replaced_atom_Å": {"O": [2.06, 2.06, 2.06, 2.06, 2.06, 2.06]}, "by_charge": {"+2": {"nearest_atoms_Å": {"O": [2.22, 2.23, 2.27, 2.4, 2.48, 2.63]}, "guest_off_its_site_Å": 0.63, "largest_move_of_a_host_atom_Å": 1.43, "the_cell's_moment_μB": 2, "moment_on_the_guest_μB": 0.06, "highest_filled_orbital": {"eV": -0.09, "percent_on_the_guest": 0}, "lowest_empty_orbital": {"eV": 2.27, "percent_on_the_guest": 4}}, "+1": {"nearest_atoms_Å": {"O": [2.26, 2.3, 2.32, 2.38, 2.52, 2.6]}, "guest_off_its_site_Å": 0.6, "largest_move_of_a_host_atom_Å": 1.08, "the_cell's_moment_μB": 1, "moment_on_the_guest_μB": 0.01, "highest_filled_orbital": {"eV": -0.02, "percent_on_the_guest": 0}, "lowest_empty_orbital": {"eV": 1.97, "percent_on_the_guest": 0}}, "0": {"nearest_atoms_Å": {"O": [2.29, 2.29, 2.31, 2.37, 2.48, 2.63]}, "guest_off_its_site_Å": 0.44, "largest_move_of_a_host_atom_Å": 1.05, "the_cell's_moment_μB": 0, "highest_filled_orbital": {"eV": 0.15, "percent_on_the_guest": 0}, "lowest_empty_orbital": {"eV": 3.98, "percent_on_the_guest": 1}}, "-1": {"nearest_atoms_Å": {"O": [2.27, 2.27, 2.28, 2.31, 2.35, 2.47]}, "guest_off_its_site_Å": 0.11, "largest_move_of_a_host_atom_Å": 0.34, "the_cell's_moment_μB": 1, "moment_on_the_guest_μB": 0.01, "highest_filled_orbital": {"eV": 0.02, "percent_on_the_guest": 0}, "lowest_empty_orbital": {"eV": 1.76, "percent_on_the_guest": 0}}, "-2": {"nearest_atoms_Å": {"O": [2.28, 2.28, 2.33, 2.33, 2.34, 2.34]}, "guest_off_its_site_Å": 0.01, "largest_move_of_a_host_atom_Å": 0.28, "the_cell's_moment_μB": 0, "highest_filled_orbital": {"eV": 0.07, "percent_on_the_guest": 0}, "lowest_empty_orbital": {"eV": 4.13, "percent_on_the_guest": 0}}}}, "DD-RSH-CAM": {"moments_and_shares": "Hirshfeld's and Voronoi's, in our DFT code", "nearest_atoms_of_the_replaced_atom_Å": {"O": [2.06, 2.06, 2.06, 2.06, 2.07, 2.07]}, "by_charge": {"+4": {"is_settled": false, "nearest_atoms_Å": {"O": [2.23, 2.25, 2.36, 2.38, 2.39, 2.39, 2.77, 2.79]}, "guest_off_its_site_Å": 0.96, "largest_move_of_a_host_atom_Å": 1.27, "the_cell's_moment_μB": 2, "moment_on_the_guest_μB": 0.01, "highest_filled_orbital": {"eV": 0.09, "percent_on_the_guest": 0}, "lowest_empty_orbital": {"eV": 3.97, "percent_on_the_guest": 1}}, "+2": {"nearest_atoms_Å": {"O": [2.2, 2.23, 2.25, 2.41, 2.45, 2.6]}, "guest_off_its_site_Å": 0.56, "largest_move_of_a_host_atom_Å": 1.51, "the_cell's_moment_μB": 2, "moment_on_the_guest_μB": 0.06, "highest_filled_orbital": {"eV": -0.1, "percent_on_the_guest": 0}, "lowest_empty_orbital": {"eV": 4.05, "percent_on_the_guest": 6}}, "+1": {"nearest_atoms_Å": {"O": [2.27, 2.3, 2.33, 2.38, 2.56, 2.6]}, "guest_off_its_site_Å": 0.55, "largest_move_of_a_host_atom_Å": 1.09, "the_cell's_moment_μB": 1, "moment_on_the_guest_μB": 0.01, "highest_filled_orbital": {"eV": 0.0, "percent_on_the_guest": 0}, "lowest_empty_orbital": {"eV": 4.31, "percent_on_the_guest": 0}}, "0": {"nearest_atoms_Å": {"O": [2.28, 2.28, 2.31, 2.32, 2.41, 2.41]}, "guest_off_its_site_Å": 0.02, "largest_move_of_a_host_atom_Å": 0.36, "the_cell's_moment_μB": 2, "moment_on_the_guest_μB": 0.02, "highest_filled_orbital": {"eV": -0.07, "percent_on_the_guest": 0}, "lowest_empty_orbital": {"eV": 3.88, "percent_on_the_guest": 2}}, "-1": {"nearest_atoms_Å": {"O": [2.29, 2.29, 2.29, 2.31, 2.36, 2.46]}, "guest_off_its_site_Å": 0.11, "largest_move_of_a_host_atom_Å": 0.33, "the_cell's_moment_μB": 1, "moment_on_the_guest_μB": 0.01, "highest_filled_orbital": {"eV": 0.06, "percent_on_the_guest": 0}, "lowest_empty_orbital": {"eV": 3.99, "percent_on_the_guest": 1}}, "-2": {"nearest_atoms_Å": {"O": [2.29, 2.29, 2.35, 2.35, 2.35, 2.35]}, "guest_off_its_site_Å": 0.01, "largest_move_of_a_host_atom_Å": 0.29, "the_cell's_moment_μB": 0, "highest_filled_orbital": {"eV": 0.12, "percent_on_the_guest": 0}, "lowest_empty_orbital": {"eV": 5.48, "percent_on_the_guest": 0}}}}}, "structure": {"host": {"relaxed_in": "r²SCAN", "relaxed_by": "our DFT code", "cell": {"a": 4.759, "c": 3.201}, "sites": [["Sn", "2a", 0, 0, 0], ["O", "4f", 0.3059, 0.3059, 0]], "starting_structure": "a measured one from the Crystallography Open Database"}, "defect_in_r²SCAN": {"supercell_vectors_Å": [[9.519, 0.0, 0.0], [0.0, 9.519, 0.0], [0.0, 0.0, 9.603]], "the_16_nearest_atoms_from_the_guest_by_charge_Å": {"0": [["O", 0.74, -0.67, 2.05], ["O", -1.95, -1.21, 0.14], ["O", 1.12, 2.01, 0.15], ["O", -1.28, 1.21, -1.6], ["O", -1.27, 1.24, 1.75], ["O", 0.53, -1.38, -2.09], ["O", 2.88, -0.98, 0.22], ["O", 1.12, -2.86, 0.15], ["Sn", -0.46, 0.38, -3.19], ["Sn", -0.38, 0.36, 3.29], ["Sn", 2.36, -2.1, -1.33], ["Sn", 2.07, -2.1, 1.85], ["O", 1.09, 1.75, -3.0], ["Sn", 2.03, 2.78, -1.43], ["Sn", -2.8, -2.05, -1.44], ["O", -1.89, -1.1, -3.07]], "-1": [["O", 1.7, 1.49, 0.02], ["O", -1.49, -1.7, 0.02], ["O", -0.96, 0.95, -1.84], ["O", -0.95, 0.95, 1.87], ["O", 1.07, -1.06, -1.79], ["O", 1.09, -1.09, 1.92], ["Sn", 0.07, -0.07, -3.18], ["Sn", -0.01, 0.01, 3.31], ["O", -1.39, 3.22, 0.01], ["O", -3.22, 1.39, 0.01], ["O", 1.51, -3.34, 0.03], ["O", 3.35, -1.51, 0.03], ["Sn", -2.34, 2.33, -1.62], ["Sn", -2.33, 2.33, 1.64], ["Sn", 2.49, 2.33, -1.59], ["Sn", -2.33, -2.49, -1.59]], "-2": [["O", 1.61, 1.59, 0.0], ["O", -1.58, -1.62, 0.0], ["O", -1.01, 1.0, 1.85], ["O", -1.01, 1.0, -1.85], ["O", 1.02, -1.02, 1.84], ["O", 1.02, -1.02, -1.84], ["Sn", 0.01, -0.01, 3.22], ["Sn", 0.01, -0.01, -3.22], ["O", -1.45, 3.29, 0.0], ["O", -3.29, 1.45, 0.0], ["O", 1.46, -3.31, 0.0], ["O", 3.31, -1.47, 0.0], ["Sn", -2.39, 2.39, 1.62], ["Sn", -2.39, 2.39, -1.63], ["Sn", 2.4, -2.4, 1.62], ["Sn", 2.4, -2.4, -1.63]]}}}, "notes": {"on all the methods": ["Charges from +4 to −2 were calculated, in a supercell of 72 atoms whose images lie 9.5 Å apart. There, at one mean-value k-point, away from Γ, VASP relaxed 113 defect structures with PBEsol, and then, with r²SCAN, the best at each charge that the defect held. A relaxation stops, often at its first step in the second functional, once it is predicted to gain under 4 meV more in the first or 8 meV in the second (16 after its first step), and that gain is counted. One that runs out of steps may have up to 50 meV left. The size correction (after Kumagai and Oba) uses a static permittivity of 9.6 to 12.0 by axis. Of the structures in PBEsol, 64 began from random distortions, at charges of +4, +3, +2, +1, 0 and −2, and 42 of these came to no usable end. Where PBEsol left other forms near the best there, the lowest few were relaxed in r²SCAN too. Last, nine in PBEsol began from the best structure of a nearby charge, which led to a lower state at a charge of +1 and 0. That stage, with its finds carried to nearby charges, lowered the first supercell's own state by 1.40 eV at +1 and 0.43 eV at 0.", "Only the nearest neighbours are listed, so longer bonds may be left out.", "Every value leaves out spin–orbit coupling, which in r²SCAN hardly changes the host's gap.", "The host was relaxed with its symmetry kept. On a coarser k-mesh that both codes took, VASP's gap with the supercell's PAW files differs from our DFT code's in HSE06 by −0.016 eV (−0.5%), and in DD-RSH-CAM by −0.038 eV (−0.9%).", "DD-RSH-CAM's share of exact exchange comes from the electronic permittivity in r²SCAN, and wasn't made self-consistent. Fitted to the screening in the random-phase approximation on r²SCAN's bands, its inverse range is 1.46 Å⁻¹.", "The search can still miss a lower structure. In 91 settled defects of a random sample, twelve further random starting structures at each charge that they held lowered the least energy at some Fermi level by over 0.1 eV in 11, in r²SCAN's first supercell. The median of those falls was 0.4 eV (17% of the gap), and the largest 1.9 eV. Counting unstable charges too, 27 of 424 states fell by over 0.1 eV. This record's values include no such further random structures.", "At a charge of 0, the search's last stage replaced its earlier state, for a gain of under 0.5 eV. That earlier state could still be the lower in a larger supercell or a hybrid.", "To scale any error here, 0.1 eV is 3.5% of this crystal's gap in HSE06. The tests and other runs of ours that the methods' notes cite mostly used earlier builds of the programs."], "on r²SCAN": ["Aligned by the mean electrostatic potential, HSE06's valence-band top lies 0.92 eV below r²SCAN's, and its conduction-band bottom 0.13 eV above r²SCAN's, whose gap is 1.80 eV with the supercell's settings. Unless it is said below, a deep level stays put while those edges move, so its depth changes by that edge's shift.", "With r²SCAN, VASP also relaxed the states that are stable or nearly so in a larger supercell, of 144 atoms whose images lie 13.5 Å apart, and corrected them likewise. That changed their energies by +0.05 eV at 0, −0.08 eV at −1 with the hole trapped and 0.00 eV at −2. The results include those changes, while the structures and the relaxation that follows a capture are the first cell's. Any other charge takes the change of the nearest one that was repeated without a trapped carrier. Counting from the valence-band top, the first cell alone gave (0/−1) unsettled at 0.61 eV; (−1/−2) at 1.46 eV.", "The level (0/−1) isn't settled, since if the localised hole comes out too deep, it comes out too near the valence band. The crossing (0/−2) doesn't depend on that, and lies 1.01 eV above the valence-band top. At the level (−1/−2) the hole is localised on a single O (one with 2 Sn and 1 Sr neighbours). Its energy is taken from the orbital that it empties, in the distorted cell with that orbital filled, since r²SCAN would spread it out, and moves with the valence-band top from r²SCAN to HSE06.", "At a charge of −2, it has 6 O at 2.26 to 2.34 Å, where Sn had 6 O at 2.06 Å. At a charge of 0, it has 6 O at 2.28 to 2.56 Å, where Sn had 6 O at 2.06 Å, and lies 0.5 Å off the site, and one O atom has moved 1.0 Å away from the defect's site, and two O have formed a bond of 1.52 Å. At a charge of −1 the defect has the localised hole. 81% of its orbital is on one O. The O's 2 bonds to Sn, of 1.97 Å, lengthen by 0.10 Å, and its bond to Sr, of 2.34 Å, lengthens by 0.12 Å.", "At a charge of −1 the defect can capture an electron from the conduction-band bottom, which frees 1.31 eV. The atoms then move, by 2.5 amu^½ Å in mass-weighted distance, and give 1.05 eV to phonons, so the emission peaks at 0.26 eV. Of that relaxation, 0.32 eV is the correction for the cell's size, mostly for the ions' polarisation beyond it. The motion and its forces are only those within the cell. By the forces that set off that motion, the phonons' mean energy is 51 meV, and so the Huang–Rhys factor is 21. That makes the band 0.54 eV wide at half its height in the cold, and 0.62 eV at 300 K. The two states' parabolas cross 0.02 eV up, which is the classical barrier to capture without light. Any error in HSE06's gap passes into these energies. Stiff modes rule the phonons' mean energy, so the Huang–Rhys factor is a lower bound. By these energies so much of what the capture frees goes to phonons that it would hardly give light, so its peak and width are only for information. In our tests of an earlier version of this method in GaN, emission peaks were 0.15 to 0.9 eV too low, or 4 to 26% of its gap.", "At a charge of 0 at least one starting structure didn't settle, or moved atoms too far out for this cell, and is left out. At a charge of +1, r²SCAN's own state would be stable. It is left out, since this method can't put a further hole's energy on the same footing as the trapped first one's, so the defect may well turn positive.", "These further numbers aren't settled. States at a charge of +2 and +1 aren't counted, since this method can't put a further, loosely held hole on the same footing as the trapped first one. If they are counted, then by r²SCAN's own states, at +4, +3, +2, +1, 0, −1 and −2, without the trapped one, (+2/+1) lies 0.34 eV above the valence-band top, and (+1/0) lies 0.98 eV above the valence-band top.", "By this method a hole also traps itself in the perfect crystal, by 0.19 eV, so no more than the rest of its depth binds it to the defect.", "These numbers aren't settled, and are only for information. Counted from the valence-band top, the runs put the level (0/−1) at 0.48 eV.", "O₂ is taken as no richer than at 1000 K and 1 bar, and all else is at 0 K.", "HSE06 often makes so wide a gap too narrow, by a few tenths of an eV or, in the widest, by over 2 eV, so levels may lie further from one edge or both than is given, and one just inside the true gap may be missed. The edges' error also passes into the formation energies of charged states, and of those with a shallow or localised carrier.", "The chemical potentials rest on energies at 0 K in r²SCAN, by our DFT code, of the elements, the host and any competing phases, each relaxed within its symmetry and searched for lower magnetic states in small cells. Those phases were picked from lists of known and predicted crystals by earlier calculations and learned potentials' estimates, so one may have been missed. Unmeasured cells that seem to be only the host with a little of the guest weren't counted.", "Between the charges 0 and −2 this Sr's Bader charge changes by only 0.01 e, so the carriers that make that difference probably lie mostly on the host's atoms.", "This Sr has no valence electron left to give once the defect's charge is −2, so at 0 the further holes are on the host's atoms."], "on HSE06": ["Our DFT code then relaxed the perfect cell and eight of the defect's structures in HSE06, on the same lattice. The perfect cell's atoms hardly moved. The valence-band top and the gap of 2.86 eV are HSE06's by our DFT code for the crystal's own cell, whose atoms were relaxed likewise, but on a k-mesh and with its symmetry kept. That widened the gap by 0.01 eV.", "At each structure's end our DFT code searched for a lower electronic state, with the net spin free. The atoms were held in that search, so it can miss a state that is lower only once they have moved. For the states that count it found none more than 0.03 eV lower.", "With r²SCAN, VASP also relaxed the states that are stable or nearly so in a larger supercell, of 144 atoms whose images lie 13.5 Å apart, and corrected them likewise. That changed their energies by +0.05 eV at 0, −0.08 eV at −1 and 0.00 eV at −2. HSE06 wasn't run in that cell, and its energies at those charges are given the same changes. Any other charge takes the change of the nearest one that was repeated without a trapped carrier. Where its own hole is spread and not trapped, that state takes the change of the one without it.", "As the Fermi level rises through the gap, the defect's charge goes from +2 to +1, then 0, then −1, then −2. (+2/+1) lies 0.28 eV above the valence-band top and 2.58 eV below the conduction-band bottom. (+1/0) lies 0.80 eV above the valence-band top and 2.06 eV below the conduction-band bottom. (0/−1) lies 0.83 eV above the valence-band top and 2.03 eV below the conduction-band bottom. (−1/−2) lies 1.13 eV above the valence-band top and 1.73 eV below the conduction-band bottom.", "Counting from the valence-band top, the study from r²SCAN's energies, in HSE06's gap of 2.85 eV on r²SCAN's structure, has (0/−1) unsettled at 0.48 eV; (−1/−2) at 1.54 eV. That study's energy at a charge of −1 isn't plain r²SCAN's, whose self-interaction tends to spread a carrier. The trapped hole's energy is taken from its orbital, as calculated in the same structure without that carrier.", "At a charge of −2, it has 6 O at 2.28 to 2.34 Å, where Sn had 6 O at 2.06 Å. At a charge of −1, with one unpaired electron and 82% of the atoms' spin on one O, it has 6 O at 2.27 to 2.47 Å, where Sn had 6 O at 2.06 Å. At a charge of 0, it has 6 O at 2.29 to 2.63 Å, where Sn had 6 O at 2.06 Å, and lies 0.4 Å off the site, and one O atom has moved 1.0 Å away from the defect's site, and two O have formed a bond of 1.49 Å. At a charge of +1, with one unpaired electron and 85% of the atoms' spin on one O, it has 6 O at 2.26 to 2.60 Å, where Sn had 6 O at 2.06 Å, and lies 0.6 Å off the site, and one O atom has moved 1.1 Å away from the defect's site, and two O have formed a bond of 1.49 Å. At a charge of +2, with two unpaired electrons and 86% of the atoms' spin on four O, it has 6 O at 2.22 to 2.63 Å, where Sn had 6 O at 2.06 Å, and lies 0.6 Å off the site, and one O atom has moved 1.4 Å off its site, and two O have formed a bond of 1.31 Å.", "The defect's own relaxation in HSE06 gained 0.11 eV at +4, 0.43 eV at +3, 0.17 eV at +2, 0.30 eV at +1, 0.07 eV at 0, 0.02 eV at −1 and 0.01 eV at −2. With self-interaction taken out, the study in r²SCAN traps a hole 1.54 eV from the valence-band top, at a charge of −1. Methods can differ by half an eV or more on such a carrier, even on one structure.", "At a charge of −1 the defect can capture an electron from the conduction-band bottom, which frees 1.73 eV. The atoms then move, by 3.0 amu^½ Å in mass-weighted distance, and give 1.32 eV to phonons, so the emission peaks at 0.42 eV. Of that relaxation, 0.31 eV is the correction for the cell's size, mostly for the ions' polarisation beyond it. The motion and its forces are only those within the cell. By the forces that set off that motion, the phonons' mean energy is 48 meV, and so the Huang–Rhys factor is 27. That makes the band 0.59 eV wide at half its height in the cold, and 0.69 eV at 300 K. The two states' parabolas cross 0.03 eV up, which is the classical barrier to capture without light. Any error in HSE06's gap passes into these energies. Stiff modes rule the phonons' mean energy, so the Huang–Rhys factor is a lower bound. By these energies so much of what the capture frees goes to phonons that it would hardly give light, so its peak and width are only for information. This hybrid's light, as it's calculated here, wasn't checked against measurement.", "At a charge of 0 at least one starting structure didn't settle, or moved atoms too far out for this cell, and is left out. That near the valence-band top, and at so high a charge, (+2/+1) may not lie in the gap at all, given the error of the correction for the cell's size.", "The charge 0 is stable by only 0.01 eV, which is within this method's error, so it may not be stable at all. HSE06 often makes so wide a gap too narrow, by a few tenths of an eV or, in the widest, by over 2 eV, so levels may lie further from one edge or both than is given, and one just inside the true gap may be missed.", "The search can miss holes that are trapped on separate anions, and the hybrid was given a further start for them only where its notes say so, on one choice of atoms. So a state with several holes may lie lower than any here, by some tenths of an eV or more, which would move or add levels on the valence band's side.", "This Sr has no valence electron left to give once the defect's charge is −2, so at 0 the further holes are on the host's atoms."], "on DD-RSH-CAM": ["Our DFT code then relaxed the perfect cell and ten of the defect's structures in DD-RSH-CAM, on the same lattice. The perfect cell's atoms moved by up to 0.01 Å, which gained 0.02 eV, and the defect's structures were given the same moves beforehand. The valence-band top and the gap of 4.14 eV are DD-RSH-CAM's by our DFT code for the crystal's own cell, whose atoms were relaxed likewise, but on a k-mesh and with its symmetry kept. That widened the gap by 0.02 eV. DD-RSH-CAM's share of exact exchange falls from 100% at short range to 24% at long range, which is the inverse of the crystal's electronic permittivity, and is half way between at 0.3 Å.", "At a charge of +4, some of the holes are in a bond between the host's own O atoms. In DD-RSH-CAM the lowest such bond that we found in the perfect crystal, calculated likewise, has its own level (+2/0) 0.72 eV above the valence-band top. The defect's state in DD-RSH-CAM lies 0.62 eV higher than it would with such holes in such bonds far away (by that bond's energy in the first supercell), so they are taken as the host's, and that method counts no charge from +4 up. Whether a charge more positive than +2 is stable isn't known.", "At each structure's end our DFT code searched for a lower electronic state, with the net spin free. The atoms were held in that search, so it can miss a state that is lower only once they have moved. For the states that count it found none more than 0.03 eV lower.", "At a charge of 0 the defect was also relaxed from this hybrid's state at a charge of −1, with a further hole put on another O nearby, which gave the state that counts, whose gain on relaxing is from there. It takes the larger supercell's change at −1, whatever is said of its own charge. At a charge of +1 the defect was also relaxed from this hybrid's state at a charge of 0, with a further hole put on another O nearby, which gave no clearly lower state with that hole trapped.", "With r²SCAN, VASP also relaxed the states that are stable or nearly so in a larger supercell, of 144 atoms whose images lie 13.5 Å apart, and corrected them likewise. That changed their energies by +0.05 eV at 0, −0.08 eV at −1 and 0.00 eV at −2. DD-RSH-CAM wasn't run in that cell, and its energies at those charges are given the same changes. Any other charge takes the change of the nearest one that was repeated without a trapped carrier. Where its own hole is spread and not trapped, that state takes the change of the one without it.", "As the Fermi level rises through the gap, the defect's charge seems to go from +4 to +2, then +1, then 0, then −1, then −2. (+4/+2) isn't settled, and came out 0.42 eV above the valence-band top and 3.72 eV below the conduction-band bottom. It takes more than one electron at once (negative U), and there the charge +3 lies 0.63 eV higher. (+2/+1) lies 1.10 eV above the valence-band top and 3.05 eV below the conduction-band bottom. (+1/0) lies 1.44 eV above the valence-band top and 2.70 eV below the conduction-band bottom. (0/−1) lies 2.01 eV above the valence-band top and 2.13 eV below the conduction-band bottom. (−1/−2) lies 2.41 eV above the valence-band top and 1.73 eV below the conduction-band bottom.", "Counting from the valence-band top, the study from r²SCAN's energies, in HSE06's gap of 2.9 eV, has (0/−1) unsettled at 0.48 eV; (−1/−2) at 1.54 eV. That puts (−1/−2) 1.31 eV below HSE06's conduction-band bottom. That study's energy at a charge of −1 isn't plain r²SCAN's, whose self-interaction tends to spread a carrier. The trapped hole's energy is taken from its orbital, as calculated in the same structure without that carrier.", "At a charge of −2, it has 6 O at 2.29 to 2.35 Å, where Sn had 6 O at 2.06 Å. At a charge of −1, with one unpaired electron and 88% of the atoms' spin on one O, it has 6 O at 2.29 to 2.46 Å, where Sn had 6 O at 2.06 Å. At a charge of 0, with two unpaired electrons and 88% of the atoms' spin on two O, it has 6 O at 2.28 to 2.41 Å, where Sn had 6 O at 2.06 Å. At a charge of +1, with one unpaired electron and 90% of the atoms' spin on one O, it has 6 O at 2.27 to 2.60 Å, where Sn had 6 O at 2.06 Å, and lies 0.6 Å off the site, and one O atom has moved 1.1 Å away from the defect's site, and two O have formed a bond of 1.47 Å. At a charge of +2, with two unpaired electrons and 68% of the atoms' spin on two O, it has 6 O at 2.20 to 2.60 Å, where Sn had 6 O at 2.06 Å, and lies 0.6 Å off the site, and one O atom has moved 1.5 Å off its site, and two O have formed a bond of 1.29 Å.", "The defect's own relaxation in DD-RSH-CAM gained 0.43 eV at +4, 0.89 eV at +3, 0.42 eV at +2, 0.49 eV at +1, 0.79 eV at 0, 0.06 eV at −1 and 0.03 eV at −2. With self-interaction taken out, the study in r²SCAN traps a hole 1.54 eV from the valence-band top, at a charge of −1. Methods can differ by half an eV or more on such a carrier, even on one structure.", "At a charge of 0 the defect can capture an electron from the conduction-band bottom, which frees 2.13 eV. The atoms then move, by 2.9 amu^½ Å in mass-weighted distance, and give 1.33 eV to phonons, so the emission peaks at 0.80 eV. Of that relaxation, 0.30 eV is the correction for the cell's size, mostly for the ions' polarisation beyond it. The motion and its forces are only those within the cell. By the forces that set off that motion, the phonons' mean energy is 49 meV, and so the Huang–Rhys factor is 27. That makes the band 0.60 eV wide at half its height in the cold, and 0.70 eV at 300 K. The two states' parabolas cross 0.12 eV up, which is the classical barrier to capture without light. Any error in DD-RSH-CAM's gap passes into these energies. Stiff modes rule the phonons' mean energy, so the Huang–Rhys factor is a lower bound. This hybrid's light, as it's calculated here, wasn't checked against measurement.", "At a charge of 0 at least one starting structure didn't settle, or moved atoms too far out for this cell, and is left out.", "In our tests on oxides of Zn, Cd or main-group metals, DD-RSH-CAM's gap was usually wider than the measured one, in nine of them by 0.7 eV on average. So this gap may be too wide, and levels may lie nearer one edge or both than is given.", "The search can miss holes that are trapped on separate anions, and the hybrid was given a further start for them only where its notes say so, on one choice of atoms. So a state with several holes may lie lower than any here, by some tenths of an eV or more, which would move or add levels on the valence band's side.", "A further hole began with its spin parallel to the others. "]}, "run_times": ["HSE06 single point, with a search for lower states, in our DFT code (72 atoms): 282 s on 8 vCPUs (AMD EPYC).", "HSE06 relaxation, with a search for lower states, in our DFT code, 3 runs (72 atoms): 135 to 1,651 s each on 8 vCPUs (AMD EPYC, Intel Xeon).", "HSE06 band edges of the host in our DFT code (6 atoms): 7 s on 16 vCPUs (AMD EPYC).", "HSE06 relaxation of the host's own cell in our DFT code (6 atoms): 16 s on 8 vCPUs (AMD EPYC).", "HSE06 band edges of the host in our DFT code (6 atoms): 15 s on 8 vCPUs (AMD EPYC).", "HSE06 relaxation, with a search for lower states, in our DFT code, 6 runs (72 atoms): 14 to 41 s each on one H200.", "DD-RSH-CAM single point, with a search for lower states, in our DFT code, 2 runs (72 atoms): 334 to 2,101 s each on 8 vCPUs (AMD EPYC).", "DD-RSH-CAM relaxation, with a search for lower states, in our DFT code, 5 runs (72 atoms): 217 to 5,680 s each on 8 vCPUs (AMD EPYC, Intel Xeon).", "DD-RSH-CAM band edges of the host in our DFT code (6 atoms): 11 s on 16 vCPUs (AMD EPYC).", "DD-RSH-CAM relaxation of the host's own cell in our DFT code (6 atoms): 16 s on 8 vCPUs (AMD EPYC).", "DD-RSH-CAM band edges of the host in our DFT code (6 atoms): 15 s on 8 vCPUs (AMD EPYC).", "DD-RSH-CAM relaxation, with a search for lower states, in our DFT code, 6 runs (72 atoms): 20 to 64 s each on one H200.", "HSE06 single point, with a search for lower states, in our DFT code (72 atoms): 17 s on one H200.", "HSE06 single point of a reference in our DFT code, 2 runs (1 to 2 atoms): 17 to 22 s each on 8 vCPUs (AMD EPYC).", "r²SCAN single point, with a search for lower states, in our DFT code, 4 runs (72 atoms): 32 to 70 s each on 8 vCPUs (AMD EPYC, Intel Xeon).", "r²SCAN single point of a reference in our DFT code, 2 runs (1 to 2 atoms): 3 s each on 8 vCPUs (AMD EPYC)."]}